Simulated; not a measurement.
{"film": "amorphous MgSiO₃", "guest": "Li", "charge": "+1", "method": "Plane-wave PAW DFT in our DFT code, at Γ, in fixed periodic cells with one added atom of the guest. Many starts were proposed by a learned potential, and r²SCAN found every structure here, with a cutoff of 330 eV, coarse grids and a held total spin. Energies are single points at those structures, with a free spin and the program's search for lower electronic states, in r²SCAN, r²SCAN+rVV10 and PBEsol at 570 eV, and in HSE06 and DD-PBE0 at 510 eV. (The cutoffs are smooth, and the program's warnings quote their upper ends, 10% higher.) Another method may prefer another site, spin or path than r²SCAN's. DD-PBE0 is PBE0 with 1/ε∞ of exact exchange, here 0.4. A full shell with a wide gap was tested for a magnetic state only in r²SCAN. There is no spin–orbit coupling, and no thermal or zero-point term. A cell's highest filled and lowest empty Kohn–Sham levels are given where they lie at the guest, shifted for its images, which can put them outside the gap.", "cells": "The film is modelled by 5 periodic cells, with no surface, which were chosen from 8 for a low energy and a wide gap. They were quenched from the melt, with springs to keep hot anions from pairing: 5 by the learned potential NEP89, under 1 GPa, at a median of about 9 K/ps. The learned potential PET-MAD-S 1.6 then annealed each briefly and kept whichever of 210 or more local disturbances lowered it, and r²SCAN+rVV10 relaxed it to zero stress. This record uses 2 of them.", "check_against_measurements": "This film and charge haven't been checked. In the method's main check, which it missed, singly charged ions' barriers in SiO₂ and As₂Se₃ were about a quarter too low. Six looser comparisons were from 56% too low to 31% too high, and four disputed or doubtful measurements were missed by factors of 2 to 9.", "known_errors": "Cells' barriers scatter by a median 21% of their mean. A missed chain leaves a barrier too high, and a missed site too low. Searched twice as hard from another seed, 11 barriers under 2.8 eV moved by a mean of 7% (37% at worst). Higher ones are usually too high: 11 moved by a mean of 12% (39% at worst), mostly downwards. The RPA, at r²SCAN's structures, differed from 113 full shells' barriers by a mean of 4%, and VASP's r²SCAN from 14 barriers by 1%. In cells four times as large, 9 barriers at charge +1 moved by a mean of 1.4%, and 3 other saddles weren't found again. Real films have rarer and deeper traps, and other defects, than a few small cells do.", "film_alone": {"atoms_in_a_cell": {"Mg": 22, "O": 66, "Si": 22}, "density_g_per_cm3": 2.81, "r²SCAN_permittivity_at_Γ_as_a_median_of_three_cells": {"static": 7.14, "optical": 2.53}, "gap_at_Γ_eV": {"r²SCAN": 4.49, "r²SCAN+rVV10": 4.39, "PBEsol": 3.8, "HSE06": 5.57, "DD-PBE0": 7.84}}, "definitions": "A cell's barrier is the highest top on the lowest chain of hops found that takes the guest from its lowest site to a site at least 10 Å away, and counts from the lowest site. The search, in r²SCAN, pulled the guest from the low sites in many directions, ran elastic bands between some of them, converged the saddles that mattered, and relaxed to both sides of each. The other methods were run only at the first site and r²SCAN's one or two highest tops, so they can miss their own highest. It's that atom's own barrier, with no field and no other defect. The charge is the whole cell's, and the barrier has no correction for its images. The film's strain energy is that of its atoms as they stand, with the guest taken away, over the untouched film. Its lasting change compares the last site with the first, each emptied and relaxed. Two of the film's atoms count as bonded up to 0.33 Å over their covalent radii's sum, unless both are Si, Ge, B or P and they share two or more N, O or C neighbours. A bond is listed as broken or made only if their distance also changes by over 0.5 Å, and a metal's contacts with metals, Si or Ge aren't listed.", "this_charge's_mean_energy_over_the_stablest_at_mid-gap_eV": {"r²SCAN": 0.0, "HSE06": 0.0}, "mean_barrier_eV": {"r²SCAN": 1.49, "r²SCAN+rVV10": 1.49, "PBEsol": 1.41, "HSE06": 1.47, "DD-PBE0": 1.51}, "methods_spread_percent_of_r²SCAN's": 7, "methods_agree_on_the_cells'_order": true, "rates": {"about": "log₁₀ of the rate a second of such a move, from each method's mean barrier, with an assumed prefactor of 10¹³ a second, no field, and the film and the charge unchanged. An error of 0.2 eV is 1.5 powers of ten at 400 °C.", "100 °C": {"r²SCAN": -7.1, "r²SCAN+rVV10": -7.1, "PBEsol": -6.0, "HSE06": -6.9, "DD-PBE0": -7.4, "r²SCAN's_slowest_and_fastest_cells": [-7.5, -6.8]}, "400 °C": {"r²SCAN": 1.8, "r²SCAN+rVV10": 1.8, "PBEsol": 2.4, "HSE06": 2.0, "DD-PBE0": 1.7, "r²SCAN's_slowest_and_fastest_cells": [1.6, 2.0]}}, "by_cell": {"cell 1": {"search": "248 pulls and 13 bands met 66 sites and 16 converged saddles, in 8,324 force calls, of which the last 3,595 gained little or nothing.", "barrier_eV": {"r²SCAN": 1.52, "r²SCAN+rVV10": 1.52, "PBEsol": 1.45, "HSE06": 1.51, "DD-PBE0": 1.59, "RPA on r²SCAN's orbitals, at Γ only, with a screening cutoff of 400 eV": 1.56}, "r²SCAN": {"lowest_site": {"film's_bonds_changed": "none", "neighbours_Å": "O 1.91, O 1.98, O 2.22, O 2.38", "guest's_Bader_charge_e": 0.92, "cell's_moment_μB": 0, "film's_strain_energy_eV": 0.58, "atoms_within_3.6_Å_of_the_guest_xyz": "O 0.04 0.43 1.86; O 1.54 -0.01 -1.23; O -2.11 0.38 -0.56; O 1.56 -1.59 0.84; Si 2.33 -1.24 -0.61; O -0.57 -2.67 -0.07; Si -0.59 1.83 2.25; O 1.08 2.69 -0.86; Si 0.53 -2.83 1.10; O 2.59 1.53 1.00; O -1.58 -1.63 -2.23; O -1.89 2.21 1.33; Mg 1.25 -0.76 2.85; Si -2.67 1.86 -0.01; Si -2.70 -0.51 -1.81; Si 1.70 2.80 0.66; O -0.14 -2.34 2.52; Mg 1.97 1.33 -2.55; O 0.48 2.99 1.75"}, "highest_top": {"distance_from_the_lowest_site_Å": 3.3, "film's_bonds_changed_since_then": {"broken": {"Mg–O": 1}, "made": {"Mg–O": 3}}, "neighbours_Å": "O 1.87, O 1.94, O 2.48", "guest's_Bader_charge_e": 0.92, "cell's_moment_μB": 0, "film's_strain_energy_eV": 1.06, "atoms_within_3.6_Å_of_the_guest_xyz": "O -0.32 -0.26 1.83; O 1.67 -0.23 -0.95; O -0.30 -1.44 -1.99; Si 0.99 -0.61 -2.37; Mg -2.20 0.02 1.53; Si 1.06 -0.93 2.37; O 2.28 -0.04 1.59; Si 2.90 -0.43 0.12; O -0.05 2.75 -1.37; O -3.02 -0.92 0.06; O -1.86 1.09 -2.38; O 0.58 0.82 -3.12; Si -0.54 1.95 -2.67; O 1.24 -2.46 1.92; O -3.00 1.64 0.36"}, "hops": [{"top_eV": 1.52, "neighbours_at_the_top_Å": "O 1.87, O 1.94, O 2.48", "next_site_eV": 0.03, "neighbours_there_Å": "O 1.87, O 1.91, O 2.04", "guest_moves_Å": 7.1, "film's_largest_move_Å": 1.6, "lesser_sites_passed": 6}, {"top_eV": 1.51, "neighbours_at_the_top_Å": "O 1.73, O 1.87, O 2.04, O 2.42, O 2.53", "next_site_eV": 0.19, "neighbours_there_Å": "O 1.83, O 1.85, O 1.99, O 2.13", "guest_moves_Å": 2.6, "film's_largest_move_Å": 2.6, "lesser_sites_passed": 3}, {"top_eV": 1.33, "neighbours_at_the_top_Å": "O 1.95, O 1.96, O 2.02, O 2.44, O 2.52", "next_site_eV": 1.09, "neighbours_there_Å": "O 2.04, O 2.08, O 2.10, O 2.43, O 2.54", "guest_moves_Å": 3.8, "film's_largest_move_Å": 0.5}], "film's_bonds_changed_at_the_end": {"broken": {"Mg–O": 8}, "made": {"Mg–O": 8}}, "lasting_change_in_the_film_eV": 0.35}}, "cell 2": {"search": "188 pulls and 11 bands met 52 sites and 15 converged saddles, in 5,160 force calls, of which the last 3,639 gained little or nothing.", "barrier_eV": {"r²SCAN": 1.46, "r²SCAN+rVV10": 1.47, "PBEsol": 1.38, "HSE06": 1.44, "DD-PBE0": 1.44}, "r²SCAN": {"lowest_site": {"film's_bonds_changed": {"broken": {"Mg–O": 9}, "made": {"Mg–O": 9}}, "neighbours_Å": "O 1.84, O 2.04, O 2.11", "guest's_Bader_charge_e": 0.92, "cell's_moment_μB": 0, "film's_strain_energy_eV": 0.13, "atoms_within_3.6_Å_of_the_guest_xyz": "O -1.81 -0.17 0.28; O 0.92 -0.29 1.79; O -0.08 2.10 0.22; O 1.00 -1.72 -1.85; Mg -2.03 1.66 1.07; O 0.85 1.51 -2.25; Si 0.17 2.63 -1.29; O 2.38 -1.92 0.31; Si 0.16 0.31 3.14; Si 2.18 -1.39 1.84; Si -2.84 -1.35 0.61; Si 1.46 -2.81 -0.73; O 0.18 -3.26 0.20; O -1.40 0.66 2.94; O 3.03 1.08 -0.96; Mg 1.09 2.91 1.66"}, "highest_top": {"distance_from_the_lowest_site_Å": 2.8, "film's_bonds_changed_since_then": "none", "neighbours_Å": "O 1.83, O 1.86, O 1.96, O 2.46", "guest's_Bader_charge_e": 0.91, "cell's_moment_μB": 0, "film's_strain_energy_eV": 0.34, "atoms_within_3.6_Å_of_the_guest_xyz": "O 0.45 1.77 -0.12; O -0.20 -1.33 1.29; O -1.38 -1.08 -0.87; O -0.12 0.52 -2.40; Si -1.15 -2.25 0.26; Si -0.16 2.00 -1.68; Si -1.07 -0.82 -2.46; Si -0.38 -0.78 2.84; O -1.75 2.19 -1.38; Si 1.25 2.86 0.82; O -1.60 0.32 2.81; O 0.96 0.07 3.30; O 2.46 2.00 1.53; O 1.88 -3.03 0.13; O -0.60 -3.49 -0.58"}, "hops": [{"top_eV": 1.46, "neighbours_at_the_top_Å": "O 1.83, O 1.86, O 1.96, O 2.46", "next_site_eV": 0.93, "neighbours_there_Å": "O 1.93, O 1.96, O 2.01", "guest_moves_Å": 5.3, "film's_largest_move_Å": 0.4}, {"top_eV": 1.4, "neighbours_at_the_top_Å": "O 1.87, O 2.34, O 2.40", "next_site_eV": 0.64, "neighbours_there_Å": "O 1.92, O 2.13, O 2.27", "guest_moves_Å": 3.5, "film's_largest_move_Å": 0.7}, {"top_eV": 0.86, "neighbours_at_the_top_Å": "O 1.86, O 2.18", "next_site_eV": 0.0, "neighbours_there_Å": "O 1.84, O 2.04, O 2.11", "guest_moves_Å": 3.9, "film's_largest_move_Å": 0.6, "lesser_sites_passed": 1}], "film's_bonds_changed_at_the_end": "none", "lasting_change_in_the_film_eV": 0.0}}}, "run_times": ["further relaxations at one charge, in r²SCAN at the searches' cutoff, in our DFT code, 2 runs (111 atoms): 528 to 669 s each on 8 vCPUs (AMD EPYC).", "a stretch of the search for hops, in r²SCAN at the searches' cutoff, in our DFT code, 5 runs (111 atoms): 474 to 7,279 s each on 8 vCPUs (AMD EPYC).", "single points in r²SCAN, with the search for lower states, in our DFT code, 6 runs (110 to 111 atoms): 67 to 407 s each on 8 vCPUs (AMD EPYC, Intel Xeon).", "single points in r²SCAN, then r²SCAN+rVV10, then PBEsol, with the search for lower states, in our DFT code, 6 runs (111 atoms): 61 to 156 s each on 8 vCPUs (AMD EPYC, Intel Xeon).", "single points in HSE06, then DD-PBE0, with the search for lower states, in our DFT code, 3 runs (111 atoms): 105 to 312 s each on 16 vCPUs (AMD EPYC, Intel Xeon).", "relaxations of the film with the guest taken out, in r²SCAN at the searches' cutoff, in our DFT code, 2 runs (110 atoms): 79 to 110 s each on 4 vCPUs (AMD EPYC).", "single point with r²SCAN, then the RPA, in our DFT code, 3 runs (111 atoms): 35 to 38 s each on one H100.", "bands that could complete a lower chain, in r²SCAN at the searches' cutoff, in our DFT code (111 atoms): 20 s on one H100.", "single points in HSE06, then DD-PBE0, with the search for lower states, in our DFT code, 3 runs (111 atoms): 13 to 14 s each on one H200."]}